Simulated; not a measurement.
{"formula": "MoPd9Au2", "space_group": "P4/mmm", "property": "magnetic moments under pressure", "method": {"name": "r²SCAN, from cells of slightly less and more volume with the shape and atoms relaxed, at 0 K", "program": "dft", "known_error": "In our tests of r²SCAN on three strongly magnetic metals, the net moment's fall with pressure was within 12% of the measured one in two of them, but three times too small in YFe₂, and in 29 crystals whose d ln m/d ln V was 1 or more, another meta-GGA found no magnetic order in half, and typically differed by a factor of two in the rest."}, "notes": ["The values leave out spin–orbit coupling."], "caution": "The crystal's structure or ground state is in some doubt; see the notes after the results.", "values": {"log_moment_slope_with_log_volume": null, "hydrostatic_bulk_modulus_GPa": 186}, "structure": {"cell": {"a": 3.931, "c": 11.906}, "sites": [["Mo", "1a", 0, 0, 0], ["Pd", "1c", 0.5, 0.5, 0], ["Pd", "2e", 0, 0.5, 0.5], ["Pd", "2h", 0.5, 0.5, 0.3274], ["Pd", "4i", 0, 0.5, 0.1568], ["Au", "2g", 0, 0, 0.332]], "relaxed_in": "r²SCAN", "starting_structure": "a calculated one from the Alexandria database"}, "ground_state": {"method": "r²SCAN", "program": "dft", "energy_above_hull_meV_per_atom": 25, "magnetic_order": "antiferromagnetic", "kind_of_order_is_decided_in_this_method": false}, "notes_on_the_results": {"notes": ["With 2% less and more volume (steps of 0.02 in ln V), and the shape and atoms relaxed, in the same magnetic order, the pressure changes by +3.92 and −3.50 GPa, which is a bulk modulus of 186 GPa. Each 1% of volume changes a by 0.31% and c by 0.39%.", "The moments are too weak for a slope, at 0.048 μB per atom. From the squeezed cell to the stretched one, the integral of the spin density's size is 0.041, 0.048 and 0.055 μB per atom.", "The remaining notes are on the crystal's structure and ground state.", "The magnetic order is undecided, since the lowest states are too close to rank with confidence. DFT often gives a metal weak moments that the real one lacks, so this one's may not be real."]}, "run_times": {"this_property": ["r²SCAN relaxation in a fixed cell, 5 runs (24 atoms, 243 k-points, spin-polarised): from 53 s (2 steps) to 2.6 min (4 steps) on 16 vCPUs (Intel Xeon), summing to 9.2 min."]}}